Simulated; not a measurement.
{"formula": "Zr3Cu3Zn8", "space_group": "Immm", "property": "orbital make-up of the electronic states", "method": {"name": "r²SCAN, with Löwdin's projections of the states", "program": "our DFT code", "known_error": "In our tests on 61 crystals, our DFT code and VASP agreed within 0.05 eV on a centre and 1 point on a share nine times in ten, but another choice of orbitals often changes a share by 10 to 60% of itself, and typically moves a centre by 0.1 eV, or by 0.3 for an early metal's d and 0.7 for a metal's p."}, "notes": ["Our DFT code projects the states on free atoms' orbitals, made orthogonal by Löwdin's method, and our own script averages over energy, so counts and shares are approximate.", "A shell's centre is the mean energy of the middle 80% of its filled states, over all its element's atoms, and its marks are the means around their 10% and 90% points. Its count includes its share of the bonds, so a formally empty shell has one too.", "In our tests against measurement (in arXiv:1505.05245 and arXiv:2007.11150), r²SCAN put the d states of Zn and Cd 1.6 to 3.2 eV too high.", "Energies are from the Fermi level, and states are counted down to −12 eV, or −17 for Zr 4d and Zn 3d. A shell may have gaps between its marks, so its centre is a mean and needn't be a level. Weight in a distant band can pull a mark far out, and the centre too.", "Densities of states are of both spins, and are converged to about 5%, except beside narrow peaks and in dips. Those at the Fermi level are averaged over about 0.1 eV, so beside a steep edge they take in its tail.", "The rest of the states lies in shells that aren't named, such as most elements' outer s, or in no orbital, as between the atoms. Most metals' empty p shells aren't projected on, so their neighbours' counts and shares take in part of that weight."], "values": {"filled_shells": {"Zr 4d": {"electrons_per_atom": 3.6, "centre_eV": -1.85, "lower_mark_eV": -5.8, "upper_mark_eV": -0.2}, "Cu 3d": {"electrons_per_atom": 9.8, "centre_eV": -3.16, "lower_mark_eV": -4.2, "upper_mark_eV": -2.2}, "Zn 3d": {"electrons_per_atom": 9.9, "centre_eV": -7.43, "lower_mark_eV": -7.9, "upper_mark_eV": -6.8}}, "states_at_the_fermi_level_per_eV_per_atom": 0.45, "mean_states_per_eV_per_atom_in_ranges_from_the_fermi_level": {"−1.5 to 0 eV": 0.57, "−0.3 to 0 eV": 0.57, "0 to 0.3 eV": 0.42, "0 to 1.5 eV": 0.41}, "shares_at_the_fermi_level_percent": {"Zr 4d": 56, "Cu 3d": 6, "Zn 3d": 2, "the rest": 37}, "states_at_the_fermi_level_per_eV_per_atom_of_its_element": {"Zr 4d": 1.17, "Cu 3d": 0.12, "Zn 3d": 0.013}}, "structure": {"cell": {"a": 4.187, "b": 8.549, "c": 11.924}, "sites": [["Zr", "2a", 0, 0, 0], ["Zr", "4i", 0, 0, 0.2896], ["Cu", "2d", 0.5, 0, 0.5], ["Cu", "4h", 0, 0.1602, 0.5], ["Zn", "8l", 0, 0.2872, 0.1356], ["Zn", "8l", 0, 0.3597, 0.3503]], "relaxed_in": "r²SCAN", "starting_structure": "a calculated one from the Alexandria database"}, "ground_state": {"method": "r²SCAN", "program": "our DFT code", "energy_above_hull_meV_per_atom": 43, "magnetic_order": "none"}, "notes_on_the_results": {"notes": ["Within 1.5 eV of the Fermi level the density of states, per eV and atom and averaged over about 0.1 eV, is highest (0.64) at −1.10 eV. Within 1.5 eV of the Fermi level it is lowest (0.30) at +1.05 eV."]}, "run_times": {"this_property": ["Our DFT code, r²SCAN single point with density of states (14 atoms, 10×10×10 k-mesh, 18×18×18 k-mesh for the density of states): 78 s on 16 vCPUs (AMD EPYC)."]}}